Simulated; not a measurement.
{"formula": "CsLaTe3O8", "space_group": "P-1", "property": "relaxed structure and formation energy", "method": {"name": "r²SCAN", "program": "our DFT code", "known_error": "On oxides and halides in our tests, it missed measured formation enthalpies by 0.07 eV per atom and volumes by 1% on average. Its competing phases and elements may have used any of our builds. Put on one zero, their energies agreed within 0.13 meV per atom in nine of ten, but about one magnetic run in fifty ended in another state."}, "notes": ["DFT took every step of the relaxation. No distortion of lower symmetry was looked for, except any that an order of spins or orbitals brings, so the crystal may be unstable against one.", "The values with spin–orbit coupling rest on a further run, with no atom moved. All the others leave it out. In our tests on six compounds, our DFT code and VASP differed by 0.01 eV per atom on average in the coupling's effect on the formation energy.", "The hull is built from a list of measured and predicted phases of these elements, in the same method. Most of those were relaxed by a learned potential and then loosely by DFT, which in a few left the potential's cell as it was.", "A label such as La1 counts that element's sites, in the structure's order.", "The formation energy is relative to bcc Cs, double hcp La, trigonal Te and O₂ molecules.", "The gap in r²SCAN is typically 20 to 30% too narrow, by our tests."], "structure": {"cell": {"a": 7.442, "b": 7.449, "c": 10.8, "alpha": 110.13, "beta": 90.11, "gamma": 119.01}, "sites": [["Cs", "2i", 0.1402, 0.285, 0.4264], ["La", "1a", 0, 0, 0], ["La", "1f", 0.5, 0, 0.5], ["Te", "2i", 0.0804, 0.6239, 0.1793], ["Te", "2i", 0.4339, 0.8579, 0.8186], ["Te", "2i", 0.4369, 0.3819, 0.8201], ["O", "2i", 0.0508, 0.8439, 0.152], ["O", "2i", 0.1473, 0.7384, 0.3658], ["O", "2i", 0.202, 0.8918, 0.8462], ["O", "2i", 0.2744, 0.5389, 0.7987], ["O", "2i", 0.3081, 0.3542, 0.1528], ["O", "2i", 0.3746, 0.2319, 0.6347], ["O", "2i", 0.3843, 0.7698, 0.1677], ["O", "2i", 0.4086, 0.7785, 0.6342]], "relaxed_in": "r²SCAN", "before_relaxation": {"source": "a guess, made by putting other elements into another crystal's structure, and relaxing or resizing it with learned potentials", "space_group": "P1", "cell": {"a": 7.484, "b": 7.525, "c": 10.841, "alpha": 69.84, "beta": 69.96, "gamma": 60.19}, "sites": [["Cs", "1a", 0, 0, 0], ["Cs", "1a", 0.2835, 0.2785, 0.1537], ["La", "1a", 0.1322, 0.1543, 0.5753], ["La", "1a", 0.6385, 0.6475, 0.0706], ["Te", "1a", 0.0775, 0.5874, 0.7602], ["Te", "1a", 0.2175, 0.7021, 0.3949], ["Te", "1a", 0.5618, 0.5807, 0.7581], ["Te", "1a", 0.5857, 0.0719, 0.7573], ["Te", "1a", 0.6996, 0.7179, 0.3901], ["Te", "1a", 0.7033, 0.1946, 0.39], ["O", "1a", 0.0015, 0.5376, 0.947], ["O", "1a", 0.0933, 0.8431, 0.7217], ["O", "1a", 0.1904, 0.4536, 0.426], ["O", "1a", 0.2847, 0.7661, 0.2078], ["O", "1a", 0.3441, 0.0956, 0.7237], ["O", "1a", 0.4004, 0.4233, 0.7727], ["O", "1a", 0.4404, 0.9473, 0.4298], ["O", "1a", 0.5102, 0.5408, 0.9442], ["O", "1a", 0.5241, 0.0079, 0.9445], ["O", "1a", 0.5237, 0.5478, 0.4034], ["O", "1a", 0.7402, 0.7723, 0.2042], ["O", "1a", 0.7447, 0.7597, 0.7596], ["O", "1a", 0.7473, 0.2935, 0.2042], ["O", "1a", 0.8243, 0.3505, 0.727], ["O", "1a", 0.86, 0.8923, 0.3714], ["O", "1a", 0.9349, 0.1907, 0.4246]]}}, "values": {"formation_energy_eV_per_atom": -1.808, "energy_above_hull_meV_per_atom": 0, "cohesive_energy_eV_per_atom": 4.43, "band_gap_eV": 3.99, "gap_is_direct": false, "least_direct_gap_eV": 4.04, "density_g_per_cm3": 5.4, "volume_Å3_per_atom": 18.5, "magnetic_order": "none", "formation_energy_with_spin_orbit_eV_per_atom": -1.795, "band_gap_with_spin_orbit_eV": 3.95, "least_direct_gap_with_spin_orbit_eV": 4.01, "dimensions_of_bonding": 3, "is_polar": false, "nearest_neighbours_Å": {"Te–O": 1.85, "La–O": 2.41, "Cs–O": 3.09}, "neighbours": {"Cs": "10 O at 3.09 to 3.72 Å [3 more O at 3.90 to 3.93 Å]", "La1": "6 O (2 at 2.43, 2 at 2.44 and 2 at 2.46 Å) [LaO₆ octahedron, angles 85 to 95°]", "La2": "6 O (2 at 2.41 and 4 at 2.42 Å) [LaO₆ octahedron, angles 87 to 93°]", "Te1 and Te2": "4 O (3 at 1.85 to 2.01 and 1 at 2.36 to 2.37 Å)", "Te3": "4 O (2 at 1.85 to 1.88 and 2 at 2.11 to 2.15 Å, the nearest two 102° apart)", "O1, O3 and O5": "1 Te at 1.87 to 1.88 Å, 1 La at 2.43 to 2.46 Å and 1 Cs at 3.31 to 3.35 Å", "O2, O6 and O8": "1 Te at 1.85 Å, 1 La at 2.41 to 2.42 Å and 2 Cs (1 at 3.09 to 3.12 and 1 at 3.63 to 3.72 Å)", "O4": "3 Te (1 at 2.00, 1 at 2.11 and 1 at 2.36 Å, the nearest two 120° apart)", "O7": "3 Te (1 at 2.01, 1 at 2.15 and 1 at 2.37 Å)"}, "lowest_mixture_of_other_formulas": [{"formula": "La2Te4O11", "space_group": "C2/c", "share_of_atoms": 0.654, "formation_energy_eV_per_atom": -1.98, "structure_is_from": "the Materials Project"}, {"formula": "Cs2Te2O5", "space_group": "Pbca", "share_of_atoms": 0.346, "formation_energy_eV_per_atom": -1.461, "structure_is_from": "the Materials Project"}], "energy_above_that_mixture_meV_per_atom": -8}, "notes_on_the_results": {"notes": ["The crystal's relaxation began in space group P1 with 26 atoms in the primitive cell, and ended within 0.03 Å of the higher symmetry of space group P-1.", "Through its 6 O, each La shares corners with 6 Te. Through its 4 O, each Te shares corners with 2 La and 4 Te (Te–O–Te 118 to 121°). That count leaves out Cs.", "Another structure of this formula, one built by analogy with a form of CsYTe₃O₈, in space group P1, is level with the crystal, and has nearly the same volume.", "No moments survive from a start with parallel spins.", "The band gap is indirect, from the zone-boundary point k = (0.5, −0.5, 0.5) to a point near k = (0.08, 0.39, −0.45). The least direct gap lies at a point near k = (0.03, −0.36, 0.25). Here k is in the reciprocal axes of the conventional cell."]}, "run_times": {"relaxation_and_ground_state": ["The learned potential PET-MAD, first guess at the structure, which DFT may not use (26 atoms): 21 s on 4 vCPUs (Intel Xeon).", "Our DFT code, r²SCAN single point, 2 runs (26 atoms, 3×3×3 k-mesh, spin-polarised): 19 to 32 s each on 16 vCPUs (Intel Xeon).", "Our DFT code, r²SCAN single point (26 atoms, 18 k-points): 26 s on 4 vCPUs (Intel Xeon).", "Our DFT code, r²SCAN relaxation, 5 runs (26 atoms): from 18 s (18 k-points, 7 steps) to 61 s (3×3×3 k-mesh, 14 steps) on 16 vCPUs (Intel Xeon), summing to 3.2 min.", "Our DFT code, r²SCAN single point with band energies, 3 runs (26 atoms, 3×3×3 k-mesh): from 40 s (bands at 45 k-points) to 47 s (bands at 90 k-points) on 16 vCPUs, summing to 2.2 min.", "Our DFT code, r²SCAN+SOC single point with band energies (26 atoms, 18 k-points, bands at 15 k-points): 42 s on 16 vCPUs (Intel Xeon).", "Together these used 1.9 vCPU-hours."]}}